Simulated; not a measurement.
{"formula": "Zn2Mn(PO4)2", "space_group": "P2_1/c", "property": "lattice thermal conductivity", "of": {"temperature_K": 300}, "method": {"name": "the phonons' Boltzmann equation with three-phonon, four-phonon and isotope scattering but none by spins, and wave-like tunnelling between branches, on forces from r²SCAN+U", "program": "The DFT code, phono3py 4.13 and FourPhonon 1.3, with our own scripts for the force constants", "known_error": "In our test of r²SCAN near 300 K on 44 crystals that are bonded in three dimensions, it lay typically 13% above single crystals' measured values and 50% above polycrystals', and one in ten was off by a factor of 2. None of those was a metal or a magnet, or held hydrogen."}, "notes": ["The crystal is taken as perfectly ordered, and any mixing of its elements on one kind of site, as in a solid solution, would usually lower the conductivity, and greatly if their masses differ widely.", "The conductivity is a mean over directions, for the perfect lattice as it is at 0 K, whether or not that survives to this temperature.", "The force constants were fitted to the forces in 70 randomly displaced supercells, with Born charges found by perturbation theory with PBEsol+U, on the crystal as relaxed in that, with a U of 3.9 eV on Mn.", "The forces are those of the antiferromagnetic state that was calculated, at 0 K. Heat that the spins carry is left out, and so is their scattering of phonons. That scattering would lower the lattice's part, above all where the spins are disordered. In our test at 300 K, MnF₂, MnO and MnTe, and NiO and Fe₂O₃ with a U, came out at 0.7 to 1.4 times their measured conductivities, but Cr₂O₃ at 3.4 times.", "The strongest bonds set the cubic forces' share, which says little of a loosely held atom.", "The carriers' medians are weighted by the heat that each mode carries, and that of the free path needn't be the product of the other two. These medians follow whichever modes still carry the heat, so more scattering can raise them.", "Branches are counted from the lowest at each wavevector.", "The phonons' mesh has 225 wavevectors, and a listed mode's share of the heat is that of all its equivalent wavevectors together. The modes nearest Γ also stand for the longer waves that the mesh misses, so their shares, and those of the lowest frequencies, depend on the mesh. The four-phonon rates are sampled at random, so the lifetime and share of a mode that is scattered mostly that way can be far off.", "Tunnelling between branches is in the conductivity, and is left out of the shares of the heat and of the medians.", "An element's sites are numbered in the order in which the structure lists them.", "The heat capacity and the diffusivity too are the vibrations' alone.", "Wavevectors q are in the reciprocal axes of the conventional cell.", "The remaining notes are on the crystal's structure and ground state.", "In our tests on oxides of divalent Mn or Ni, the gap in r²SCAN with a U was mostly too narrow, by up to 1.8 eV.", "r²SCAN+U can choose the wrong magnetic order, or give one to a crystal that really has none."], "structure": {"cell": {"a": 5.058, "b": 8.61, "c": 8.758, "beta": 120.45}, "sites": [["Zn", "4e", 0.0442, 0.134, 0.6208], ["Mn", "2a", 0, 0, 0], ["P", "4e", 0.3342, 0.6949, 0.3011], ["O", "4e", 0.1759, 0.6433, 0.7461], ["O", "4e", 0.1804, 0.5835, 0.1396], ["O", "4e", 0.2886, 0.6365, 0.45], ["O", "4e", 0.3231, 0.2038, 0.1392]], "relaxed_in": "r²SCAN+U (U = 1.7 eV on Mn)", "starting_structure": "a guess, made by putting other elements into another crystal's structure, and relaxing or resizing it with learned potentials"}, "values": {"conductivity_W_per_m_K": 2.0, "conductivity_by_axis_W_per_m_K": {"a": 2.3, "b": 1.6, "c": 2.2}, "principal_conductivities_W_per_m_K": [1.6, 2.0, 2.3], "isotopically_pure_conductivity_W_per_m_K": 2.0, "conductivity_in_100_nm_grains_W_per_m_K": 1.7, "conductivity_by_axis_within_one_100_nm_grain_W_per_m_K": {"a": 2.0, "b": 1.4, "c": 1.9}, "frequency_below_which_heat_is_carried_in_100_nm_grains_cm-1": {"50%": 59, "90%": 190}, "percent_of_heat_by_the_lowest_three_branches_in_100_nm_grains": 61, "lattice_thermal_diffusivity_mm2_per_s": 0.89, "isochoric_heat_capacity_MJ_per_m3_K": 2.24, "heat_carriers": {"median_free_path_nm": 10, "median_speed_km_per_s": 2.4, "median_lifetime_ps": 4.1, "percent_of_heat_capacity_that_carries_half_the_heat": 1.1}, "frequency_below_which_heat_is_carried_cm-1": {"50%": 52, "90%": 173}, "percent_of_heat_by_frequency_cm-1": {"0 to 25": 10, "25 to 50": 37, "50 to 75": 22, "75 to 100": 9, "100 to 125": 6, "125 to 150": 4, "150 to 175": 3, "175 to 200": 2, "200 to 225": 2, "225 to 250": 1, "over 250": 4}, "percent_of_heat_by_branch": {"1": 27, "2": 25, "3": 15, "4": 4, "5": 2, "6": 2, "7 to 78": 25}, "modes_that_carry_the_most_heat": [{"branch": 3, "at": "q = (1/9, 0, −1/5)", "equivalent_wavevectors": 2, "frequency_cm-1": 53, "speed_km_per_s": 5.9, "lifetime_ps": 8.9, "percent_of_heat": 4.0}, {"branch": 2, "at": "q = (1/9, 0, −1/5)", "equivalent_wavevectors": 2, "frequency_cm-1": 25, "speed_km_per_s": 3.1, "lifetime_ps": 22, "percent_of_heat": 2.8}, {"branch": 1, "at": "q = (0, 0, 1/5)", "equivalent_wavevectors": 2, "frequency_cm-1": 23, "speed_km_per_s": 2.7, "lifetime_ps": 26, "percent_of_heat": 2.6}, {"branch": 3, "at": "q = (0, 0, 1/5)", "equivalent_wavevectors": 2, "frequency_cm-1": 41, "speed_km_per_s": 4.5, "lifetime_ps": 9.6, "percent_of_heat": 2.5}, {"branch": 1, "at": "q = (0, 1/5, 0)", "equivalent_wavevectors": 2, "frequency_cm-1": 20, "speed_km_per_s": 2.5, "lifetime_ps": 32, "percent_of_heat": 2.5}, {"branch": 3, "at": "q = (1/9, 0, 0)", "equivalent_wavevectors": 2, "frequency_cm-1": 50, "speed_km_per_s": 5.6, "lifetime_ps": 5.7, "percent_of_heat": 2.3}, {"branch": 2, "at": "q = (0, 1/5, 0)", "equivalent_wavevectors": 2, "frequency_cm-1": 26, "speed_km_per_s": 3.3, "lifetime_ps": 16, "percent_of_heat": 2.2}, {"branch": 2, "at": "q = (1/9, 0, 0)", "equivalent_wavevectors": 2, "frequency_cm-1": 25, "speed_km_per_s": 3.1, "lifetime_ps": 18, "percent_of_heat": 2.2}], "heat_capacity_weighted_anharmonic_linewidth_percent_of_frequency": 3.5, "cubic_forces_at_classical_thermal_displacements_percent_of_harmonic": 14, "four_phonon_percent_of_heat_carrying_phonons_scattering": 25, "tunnelling_percent_of_conductivity": 21}, "ground_state": {"method": "r²SCAN+U", "program": "dft", "energy_above_hull_meV_per_atom": 0, "magnetic_order": "antiferromagnetic"}, "notes_on_the_results": {"notes": ["The direction of the lowest principal value lies along b.", "The conductivity would be 31% higher without four-phonon scattering, and unchanged in the relaxation-time approximation.", "Our own correction for the longest sound waves, which phono3py's mesh samples poorly, gives 13% of the conductivity.", "The grains' walls are taken to scatter every phonon. The conductivity in grains includes 0.42 W/(m K) of tunnelling, which was calculated again with the walls' scattering added to the modes' widths. The values by axis within one grain include tunnelling.", "Tunnelling isn't calculated again for the mean values without four-phonon scattering and with one isotope of each element, but is held at 0.42 W/(m K).", "By the fitted force constants, the lowest optical mode at Γ is 64 cm⁻¹, with 60% of its kinetic energy on O (32% on O3 and 20% on O4), 16% on Mn, 12% on P and 12% on Zn; and the lowest mode of the waves that double the cell, at q = (1/2, 0, 0), is 34 cm⁻¹, moving the atoms mostly along c, with 44% of its kinetic energy on Zn, 36% on O (15% on O2 and 14% on O3) and 13% on P. Under 40 cm⁻¹ the fit can be off by tens of cm⁻¹, and can hide a weak instability. A mode can be low because its atoms are heavy, so these shares needn't show which atom is held most loosely.", "A separate calculation of its harmonic spectrum, by frozen waves, found no imaginary mode at its own wavevectors."]}, "run_times": {"this_property": ["Drawing of randomly displaced supercells: 3 s on 4 vCPUs (Intel Xeon).", "r²SCAN+U single point, 74 runs (spin-polarised): from 12 s (78 atoms, 4 k-points) to 59 s (130 atoms, 6 k-points) on 16 vCPUs, summing to 29 min.", "PBEsol+U single point, 2 runs (26 atoms, spin-polarised): 9 s (36 k-points) and 22 s (120 k-points) on 16 vCPUs (AMD EPYC).", "PBEsol+U relaxation (26 atoms, 36 k-points, spin-polarised, 6 steps): 12 s on 16 vCPUs (AMD EPYC).", "PBEsol+U single point with band energies, 2 runs (26 atoms, 120 k-points, spin-polarised): 32 s (bands at 59 k-points) and 48 s (bands at 130 k-points) on 16 vCPUs (AMD EPYC).", "PBEsol+U DFPT permittivity and Born charges with their ground state (26 atoms, 36 k-points, further k-points of its own for the field's response, spin-polarised): 83 s on 16 vCPUs (AMD EPYC).", "phono3py and FourPhonon, phonon Boltzmann transport with three-phonon scattering and randomly sampled four-phonon processes, after a fit of force constants to given forces (26 atoms, 225 three-phonon q-points): 7.0 min on 16 vCPUs (Intel Xeon).", "Together these used 11 vCPU-hours."]}}